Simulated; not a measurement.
{"formula": "GdMoO4Br", "space_group": "P-1", "property": "electronic permittivity and Born charges", "method": {"name": "HSE06 perturbation theory, with the ions held, on the structure from r²SCAN, in its magnetic order", "program": "dft", "known_error": "In our tests of HSE06 on 15 magnetic insulators, beside four in which it gave no value or didn't finish, the electronic permittivity was typically 6% from the measured one, and no crystal's mean error was much over 10%, except in two compounds of Eu, whose values were 20 and 51% too high."}, "notes": ["The indices and the reflectance, at normal incidence, hold well below the gap and above the vibrations, and the polarisability is by Clausius and Mossotti's relation. A single permittivity is a mean over directions, and the single index and the reflectance follow from the mean electronic permittivity. The principal indices are listed lowest first, and the birefringence is their spread.", "Tensors have x along a and y in the plane of a and b, and a Born tensor is that of the atom at its site's listed position, with a row for each direction of the field. An element's sites are numbered in the structure's order.", "The structure's stability wasn't tested in HSE06.", "The remaining notes are on the crystal's structure and ground state.", "The gap in r²SCAN is typically 20 to 30% too narrow, by our tests.", "r²SCAN can choose the wrong magnetic order, or give one to a crystal that really has none."], "caution": "The crystal's structure or ground state is in some doubt; see the notes after the results.", "structure": {"cell": {"a": 6.911, "b": 7.283, "c": 11.048, "alpha": 105.4, "beta": 107.39, "gamma": 92.94}, "sites": [["Gd", "2i", 0.1099, 0.3487, 0.2323], ["Gd", "2i", 0.1474, 0.1226, 0.7316], ["Mo", "2i", 0.2314, 0.814, 0.1336], ["Mo", "2i", 0.2742, 0.5929, 0.6289], ["O", "2i", 0.1047, 0.0173, 0.1795], ["O", "2i", 0.1236, 0.6516, 0.2006], ["O", "2i", 0.1586, 0.7932, 0.7003], ["O", "2i", 0.1688, 0.7291, 0.9612], ["O", "2i", 0.1729, 0.5091, 0.4547], ["O", "2i", 0.2125, 0.4184, 0.7009], ["O", "2i", 0.4609, 0.3527, 0.3276], ["O", "2i", 0.5031, 0.1323, 0.7937], ["Br", "2i", 0.2422, 0.014, 0.482], ["Br", "2i", 0.31, 0.2869, 0.0207]], "relaxed_in": "r²SCAN", "starting_structure": "a calculated one from the Materials Project"}, "values": {"electronic_permittivity": 3.64, "refractive_index": 1.91, "principal_refractive_indices": [1.838, 1.923, 1.957], "birefringence": 0.119, "reflectance_below_the_gap": 0.097, "electronic_polarisability_Å3_per_formula_unit": 14.1, "electronic_permittivity_tensor": [[3.7, 0.02, 0.01], [0.02, 3.38, 0.04], [0.01, 0.04, 3.83]], "born_charges_e": [{"site": "Gd1", "mean": 4.87, "tensor": [[4.54, 0.01, -0.12], [0.02, 4.51, 0.13], [0.03, -0.06, 5.55]]}, {"site": "Gd2", "mean": 4.42, "tensor": [[4.6, 0.01, -0.01], [0.2, 4.22, 0.19], [0.09, 0.08, 4.43]]}, {"site": "Mo1", "mean": 4.64, "tensor": [[5.0, 0.01, 0.41], [-0.08, 4.24, 0.04], [-0.13, 0.25, 4.67]]}, {"site": "Mo2", "mean": 4.74, "tensor": [[4.87, 0.1, -0.06], [0.03, 4.56, -0.05], [0.52, 0.07, 4.8]]}, {"site": "O1", "mean": -2.16, "tensor": [[-2.09, 0.74, 0.58], [0.98, -3.11, -0.61], [0.63, -0.49, -1.3]]}, {"site": "O2", "mean": -2.06, "tensor": [[-1.67, -0.56, 0.55], [-0.76, -3.21, 0.69], [0.58, 0.56, -1.31]]}, {"site": "O3", "mean": -2.27, "tensor": [[-2.34, 0.86, 0.79], [1.12, -3.09, -0.74], [0.77, -0.61, -1.4]]}, {"site": "O4", "mean": -1.89, "tensor": [[-0.99, 0.02, -0.46], [0.02, -0.8, -0.09], [-0.42, -0.09, -3.89]]}, {"site": "O5", "mean": -2.01, "tensor": [[-1.0, 0.01, 0.17], [-0.04, -0.81, -0.23], [-0.17, -0.37, -4.23]]}, {"site": "O6", "mean": -2.02, "tensor": [[-1.24, -0.78, 0.38], [-0.95, -3.56, 0.96], [0.35, 0.9, -1.24]]}, {"site": "O7", "mean": -1.91, "tensor": [[-3.74, -0.22, -1.06], [-0.36, -0.74, -0.07], [-1.2, -0.05, -1.25]]}, {"site": "O8", "mean": -1.99, "tensor": [[-3.95, -0.15, -1.29], [-0.14, -0.71, -0.1], [-1.25, -0.11, -1.31]]}, {"site": "Br1", "mean": -1.17, "tensor": [[-1.08, -0.07, -0.1], [-0.03, -0.77, -0.05], [-0.03, -0.02, -1.67]]}, {"site": "Br2", "mean": -1.17, "tensor": [[-0.94, 0.01, 0.23], [-0.02, -0.74, -0.08], [0.23, -0.08, -1.85]]}]}, "ground_state": {"method": "r²SCAN", "program": "dft", "energy_above_hull_meV_per_atom": 0, "magnetic_order": "ferrimagnetic", "kind_of_order_is_decided_in_this_method": false}, "notes_on_the_results": {"notes": ["The remaining notes are on the crystal's structure and ground state.", "Learned potentials relaxed some other structures of this formula and put them higher, and DFT didn't calculate them, so one may still be lower.", "The magnetic order is undecided, since the lowest states are too close to rank with confidence. Its opposed Gd moments are equal, as in an antiferromagnet, and it counts as ferrimagnetic only because no symmetry relates their sites."]}, "run_times": {"this_property": ["HSE06 single point (28 atoms, 12 k-points, spin-polarised): 2.0 min on 16 vCPUs (Intel Xeon).", "HSE06 DFPT permittivity and Born charges with their ground state (28 atoms, 12 k-points, further k-points of its own for the field's response, spin-polarised): 24 min on 32 vCPUs (Intel Xeon).", "Together these used 13 vCPU-hours."]}}